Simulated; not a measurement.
{"formula": "Cu3Sb", "space_group": "Fm-3m", "property": "surface energy and work function", "of": {"face": "(1 1 1)", "termination": "half a plane of Cu, with Cu at 0.89 Å and Sb at 1.78 Å beneath it as cut"}, "method": {"name": "r²SCAN on a slab", "program": "dft"}, "notes": ["The cut leaves half of one plane on each side, and a face that ends in a whole plane can have very different values.", "The cut breaks 42.5 Cu–Cu (2.67 to 3.08 Å) and 30.3 Cu–Sb (2.67 to 3.08 Å) bonds per nm², for the two new faces together.", "The slab is bare and stoichiometric. A learned potential (PET-OMat) chose its cut and starting positions, from which r²SCAN relaxed it, with its middle held.", "The values leave out spin–orbit coupling.", "The remaining notes are on the crystal's structure and ground state.", "A real form can lie above another if it is made at high pressure or temperature. DFT can also misrank two forms, as r²SCAN puts rutile above anatase, and hcp Co above bcc."], "caution": "The crystal's structure or ground state is in some doubt; see the notes after the results.", "structure": {"cell": {"a": 6.169}, "sites": [["Cu", "4a", 0, 0, 0], ["Cu", "8c", 0.25, 0.25, 0.25], ["Sb", "4b", 0.5, 0.5, 0.5]], "relaxed_in": "r²SCAN", "starting_structure": "a calculated one from the Materials Project", "slab": {"atoms": 32, "thickness_A": 14.2, "surface_cell": {"a": 4.36, "b": 7.56, "gamma": 90.0}}}, "values": {"surface_energy_J_per_m2": null, "work_function_eV": null}, "ground_state": {"method": "r²SCAN", "program": "dft", "energy_above_hull_meV_per_atom": 210, "magnetic_order": "none"}, "notes_on_the_results": {"notes": ["The relaxed slab lies lower in energy than the crystal, so it has found another structure. So its figures are unreliable, and none is given as a value.", "The remaining notes are on the crystal's structure and ground state.", "Another structure of this formula, one built by analogy with a form of Cu₃As, in space group I-43d, lies 119 meV per atom below the crystal."], "on_the_method": {"known_error": "None applies, since it gives no value."}}, "run_times": {"this_property": ["The learned potential PET-OMat, first guess at the structure, which DFT may not use (4 atoms): 7 s on 4 vCPUs (AMD EPYC).", "The learned potential PET-OMat, screening and relaxations of candidate slabs, 2 runs (at most 112 atoms): 73 s (1 face) and 2.6 min (8 faces) on 16 vCPUs.", "r²SCAN relaxation in a fixed cell (32 atoms, 45 k-points, cell with vacuum, 6 steps): 62 s on 16 vCPUs (AMD EPYC).", "r²SCAN single point, 2 runs: 30 s (8 atoms, 1,976 k-points) and 59 s (32 atoms, 104 k-points, cell with vacuum) on 16 vCPUs (AMD EPYC).", "r²SCAN relaxation in a fixed cell (56 atoms, 27 k-points, cell with vacuum, 9 steps): 2.9 min on 16 vCPUs (AMD EPYC).", "r²SCAN single point, 2 runs: 45 s (8 atoms, 1,820 k-points) and 90 s (56 atoms, 52 k-points, cell with vacuum) on 16 vCPUs (AMD EPYC).", "Together these used 3.1 vCPU-hours.", "These runs were for 2 cuts of its faces together."]}}